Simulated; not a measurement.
{"formula": "AgCu2SbTe4", "space_group": "I-42m", "property": "band gap", "method": {"name": "HSE06, without phonons or spin–orbit coupling, but for the values that name the coupling", "program": "dft", "known_error": "In our tests HSE06 closed several narrow gaps, of up to 0.3 eV, and an optical one of 0.75 eV. A zero can also be false where the real crystal has a lower symmetry."}, "notes": ["The calculation keeps the crystal's symmetry, so it could miss a gap that needs orbitals or charges to order, or atoms to pair.", "The remaining notes are on the crystal's structure and ground state.", "r²SCAN+rVV10 puts Cu's and Ag's filled d levels too high, so such a compound's gap is typically 0.6 to 1.1 eV too narrow, and can close."], "structure": {"cell": {"a": 6.182, "c": 12.149}, "sites": [["Ag", "2a", 0, 0, 0], ["Cu", "4d", 0, 0.5, 0.25], ["Sb", "2b", 0, 0, 0.5], ["Te", "8i", 0.2465, 0.2465, 0.1418]], "relaxed_in": "r²SCAN+rVV10", "starting_structure": "a calculated one from the Alexandria database"}, "values": {"band_gap_eV": 0.0, "band_gap_with_spin_orbit_eV": 0.0}, "ground_state": {"method": "r²SCAN+rVV10", "program": "dft", "energy_above_hull_meV_per_atom": 43, "band_gap_eV": 0.0, "band_gap_with_spin_orbit_eV": 0.0, "magnetic_order": "none"}, "notes_on_the_results": {"notes": ["The bands touch, cross or nearly do, so any gap is under 0.05 eV.", "The band edges aren't followed once the gap has closed, so how far the bands overlap or have crossed is unknown.", "When HSE06 is made self-consistent with spin–orbit coupling, any gap is still under 0.05 eV."]}, "run_times": {"this_property": ["HSE06 single point with band energies (8 atoms, 75 k-points, bands at 6 k-points): 40 s on 16 vCPUs (AMD EPYC).", "HSE06 single point (8 atoms, 75 k-points): 26 s on 16 vCPUs (AMD EPYC).", "HSE06+SOC single point with band energies (8 atoms, 75 k-points, bands at 2 k-points): 2.7 min on 32 vCPUs (AMD EPYC).", "Together these used 1.7 vCPU-hours."]}}